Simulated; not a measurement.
{"formula": "K2ReH9", "space_group": "P-62m", "property": "an insulator's quasiparticle gap, as photoemission measures it", "method": {"name": "G₀W₀, starting from the crystal as relaxed in r²SCAN", "program": "dft", "settings": {"start": "HSE06"}, "as_run": ["G₀W₀ from HSE06, by the DFT code, on the structure that r²SCAN relaxed in the DFT code, with the screening's full dependence on frequency and without spin–orbit coupling or phonons."], "by_quantity": ["band gap, least direct gap: G₀W₀ from HSE06"], "in_general": "One step of many-body perturbation theory corrects a starting functional's band edges for screened exchange and correlation. Excitons, phonons and spin–orbit coupling, which usually lower absorption edges, are left out. Started from r²SCAN it averaged 0.1 eV above 24 simple solids' measured gaps, and started from HSE06 0.3, scattering by 0.2. From r²SCAN, shallow filled d levels left gaps too narrow, by 1.4 eV in CuCl and 0.5 in ZnO, probably partly because our basis is incomplete. The DFT code calculates the quasiparticle levels. Our own scripts extrapolate them in plane waves and k-points, interpolate the corrections onto the crystal's denser bands, and for heavy atoms may estimate spin–orbit coupling from its effect in r²SCAN."}, "notes": ["G₀W₀ from HSE06, by the DFT code, on the structure that r²SCAN relaxed in the DFT code, with the screening's full dependence on frequency and without spin–orbit coupling or phonons."], "values": {"band_gap_by_G₀W₀_from_HSE06_in_eV": 8.11, "least_direct_gap_by_G₀W₀_from_HSE06_in_eV": 8.26, "excess_of_the_least_direct_gap_over_the_band_gap_by_G₀W₀_from_HSE06_in_eV": 0.15}, "structure": {"cell": {"a": 9.508, "c": 5.516}, "sites": [["K", "3f", 0.408, 0, 0], ["K", "3g", 0.7372, 0, 0.5], ["Re", "1a", 0, 0, 0], ["Re", "2d", "1/3", "2/3", 0.5], ["H", "3f", 0.8241, 0, 0], ["H", "6i", 0.1271, 0, 0.2155], ["H", "6k", 0.1435, 0.51, 0.5], ["H", "12l", 0.2228, 0.6909, 0.2786]], "relaxed_in": "r²SCAN", "starting_structure": "a measured one from the Crystallography Open Database"}, "notes_on_the_results": {"notes": ["Band gap by G₀W₀: 8.11 eV, indirect, from A to Γ. The least direct gap is 8.26 eV, at H. In r²SCAN the valence-band top is at L, where G₀W₀'s band is too near its own top to tell which is higher. In r²SCAN the conduction-band bottom lies elsewhere, at K. G₀W₀ puts the band there 0.08 eV above its own bottom.", "In HSE06, G₀W₀'s two edge states lie 6.50 eV apart. With bare exact exchange in place of HSE06's exchange and correlation they would lie 12.9 eV apart, so screening takes back 4.7 eV. The quasiparticles' weights Z are 0.81 at the top and 0.86 at the bottom.", "Convergence: 16 k-points, with the screening and the empty bands cut off at 100 eV, give an unconverged 7.88 eV. Extrapolating the mesh, from 9 and 16 points, changes that by −0.01 eV. Extrapolating the basis, by runs with harder PAW files and cutoffs of up to 260 eV on a coarser mesh, from r²SCAN, and by a remainder that is fitted to higher cutoffs in small cells, changes it by +0.24 eV. The numerical error is about ±0.07 eV, mostly from the basis.", "Spin–orbit coupling narrows r²SCAN's gap by 0.11 eV."], "on_the_method": {"caveats": ["The numerical error is about ±0.07 eV, mostly from the basis."], "uncertainty_of_the_calculation": {"band gap": "0.07 eV"}}}, "run_times": {"this_calculation": ["G₀W₀@HSE06 quasiparticle energies with their ground state (36 atoms, 9 k-points, 1,044 bands, 100 eV screening cutoff): 5.2 min on 4 vCPUs (AMD EPYC).", "G₀W₀@HSE06 quasiparticle energies with their ground state (36 atoms, 16 k-points, 1,044 bands, 100 eV screening cutoff): 60 s on 16 vCPUs (AMD EPYC).", "G₀W₀@r²SCAN quasiparticle energies with their ground state, 2 runs (36 atoms, 2 k-points): 32 s (1,044 bands, 100 eV screening cutoff) and 65 s (1,139 bands, 105 eV screening cutoff) on 4 vCPUs (AMD EPYC).", "G₀W₀@r²SCAN quasiparticle energies with their ground state (36 atoms, 2 k-points, 2,162 bands, 165 eV screening cutoff): 25 s on 16 vCPUs (AMD EPYC).", "G₀W₀@r²SCAN quasiparticle energies with their ground state (36 atoms, 2 k-points, 4,195 bands, 260 eV screening cutoff): 72 s on 60 vCPUs (AMD EPYC).", "r²SCAN single point with band energies, 2 runs (36 atoms, 36 k-points): 13 s (bands at 4 k-points) and 15 s (bands at 3 k-points) on 4 vCPUs (AMD EPYC).", "r²SCAN+SOC single point with band energies (36 atoms, 36 k-points, with a search for the band edges over many further k-points): 53 s on 16 vCPUs (Intel Xeon).", "Together these used 2.3 vCPU-hours."]}}